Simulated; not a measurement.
{"formula": "Ca3Au5Ga6", "space_group": "Pmmn", "property": "plasma frequency and Fermi velocity", "method": {"name": "r²SCAN", "program": "The DFT code and BoltzTraP2 26.3.1", "known_error": "In our tests on 28 metals, its plasma frequencies missed the measured ones by 13% in the median and were mostly too high, most of all in the magnets Fe and FeSn, at 1.7 and 2.6 times the measured."}, "notes": ["BoltzTraP2 interpolated the bands from 8820 irreducible k-points. The sums over the Fermi surface are at 300 K, without spin–orbit coupling. The plasma frequency is Drude's, unscreened. All electrons are taken to have one mean free path λ, which isn't calculated. Correlations that make electrons heavier are left out."], "values": {"plasma_frequency_eV": 4.07, "rms_fermi_velocity_1e5_m_per_s": 5.99, "resistivity_times_mean_free_path_1e-16_ohm_m2": 19.1, "lowest_plasma_frequency_eV": 2.95, "highest_plasma_frequency_eV": 5.29, "resistivity_times_mean_free_path_along_best_axis_1e-16_ohm_m2": 11.6, "resistivity_times_mean_free_path_along_worst_axis_1e-16_ohm_m2": 35.6}, "structure": {"origin_choice": 2, "cell": {"a": 4.351, "b": 12.932, "c": 9.704}, "sites": [["Ca", "2a", 0.25, 0.25, 0.2468], ["Ca", "4e", 0.25, 0.5552, 0.2523], ["Au", "2a", 0.25, 0.25, 0.7033], ["Au", "4e", 0.25, 0.1308, 0.9668], ["Au", "4e", 0.25, 0.5931, 0.6352], ["Ga", "2b", 0.25, 0.75, 0.0673], ["Ga", "2b", 0.25, 0.75, 0.4636], ["Ga", "4e", 0.25, 0.0972, 0.5157], ["Ga", "4e", 0.25, 0.5723, 0.9042]], "relaxed_in": "r²SCAN", "starting_structure": "a calculated one from the Alexandria database"}, "ground_state": {"method": "r²SCAN", "program": "dft", "energy_above_hull_meV_per_atom": 6, "magnetic_order": "none"}, "notes_on_the_results": {"notes": ["The plasma frequency is 5.29 eV along a, 3.59 along b and 2.95 along c, with a root mean square of 4.07. On their own k-mesh, these sums have 0.34 states per eV and atom at the Fermi level.", "The resistivity times λ is 11.6 × 10⁻¹⁶ Ω m² along a, 23.1 along b and 35.6 along c, with a harmonic mean of 19.1."]}, "run_times": {"this_property": ["r²SCAN single point with band energies, 33 runs (28 atoms, 84 k-points): from 47 s (bands at 84 k-points) to 5.2 min (bands at 320 k-points) on 16 vCPUs (Intel Xeon), summing to 1.7 h.", "BoltzTraP2, band interpolation and Boltzmann transport, 5 runs (28 atoms): from 3 s (12 bands, 36 irreducible k-points) to 15 s (14 bands, 1,197 irreducible k-points) on 4 vCPUs (AMD EPYC), summing to 34 s.", "BoltzTraP2, band interpolation and Boltzmann transport, 2 runs (28 atoms, 14 bands): 34 s (3,230 irreducible k-points) and 4.2 min (8,820 irreducible k-points) on 32 vCPUs (AMD EPYC).", "Together these used 30 vCPU-hours."]}}